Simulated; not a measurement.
{"formula": "BiCd3GaO6", "space_group": "R3m", "property": "refractive index and optical absorption", "method": {"name": "r²SCAN by independent particles, moved to HSE06's gap, without excitons, local fields, phonons or spin–orbit coupling", "program": "dft", "known_error": "In our tests on 54 crystals with direct gaps over 1.2 eV, it missed the refractive index measured below the gap by 3% on average, while Abbe numbers were about a quarter too high, and absorption near the edge was often only half the measured."}, "notes": ["If p, d or f levels of Bi form a band edge, spin–orbit coupling mixes them, which can shrink the spread between polarisations.", "The onsets share the error of HSE06's gap. In our tests on 31 oxides and halides of Zn, Cd, Ga, In, Ge, Sn or Sb, HSE06's gap was nearly always narrower than the measured one, by 0.55 eV on average.", "Coordinates of k are in the reciprocal axes of the conventional cell.", "The remaining notes are on the crystal's structure and ground state.", "The gap of an oxide of Zn, Cd, In or tetravalent Sn in r²SCAN is often half the real one."], "caution": "Some of these results are doubtful; see the notes after them.", "structure": {"cell": {"a": 3.607, "c": 44.142}, "sites": [["Bi", "3a", 0, 0, 0], ["Cd", "3a", 0, 0, 0.1416], ["Cd", "3a", 0, 0, 0.2573], ["Cd", "3a", 0, 0, 0.7428], ["Ga", "3a", 0, 0, 0.8661], ["O", "3a", 0, 0, 0.0919], ["O", "3a", 0, 0, 0.1994], ["O", "3a", 0, 0, 0.3067], ["O", "3a", 0, 0, 0.6932], ["O", "3a", 0, 0, 0.8234], ["O", "3a", 0, 0, 0.9087]], "relaxed_in": "r²SCAN", "starting_structure": "a calculated one, made by putting other elements into a structure from the Materials Project or the Crystallography Open Database and relaxing it with the learned potential PET-OMat"}, "values": {"refractive_index_at_long_wavelengths": 2.15, "electronic_permittivity": 4.61, "refractive_index_at_589_nm": 2.3, "refractive_index_at_589_nm_by_polarisation": {"across c": 2.32, "along c": 2.26}, "birefringence_at_long_wavelengths": 0.037, "birefringence_at_589_nm": 0.064, "abbe_number": null, "onset_of_direct_absorption_at_1_per_μm_eV": 2.42, "onset_above_band_gap_eV": 1.27, "onset_of_direct_absorption_at_10_per_μm_eV": 3.05, "direct_absorption_at_589_nm_per_μm": 0, "efficiency_of_an_ideal_solar_cell_0.5_μm_thick_by_direct_absorption_percent": 5.3}, "ground_state": {"method": "r²SCAN", "program": "dft", "energy_above_hull_meV_per_atom": 100, "magnetic_order": "none"}, "notes_on_the_results": {"notes": ["Every transition is moved up by 0.93 eV, which makes the least direct gap 2.40 eV, as in HSE06. The band gap in HSE06 is 1.15 eV, and without phonons nothing is absorbed between the two.", "The transition across r²SCAN's least direct gap, at the zone-boundary point k = (0, 0, 1.5), is allowed: its Kane energy 2|p|²/m is 1.42 eV, as a mean over polarisations (2.1 across c and 0.00 along c). That is summed over the 2 transitions within about 0.03 eV of the lowest.", "Some polarisation reaches 1 per μm at 2.41 eV, and at 2.69 eV all of them do, a spread of 0.28 eV. By axis, it is first reached at 2.41 eV across c and 2.69 eV along c.", "Up to 9 eV, the mean ε₂, smoothed by 0.1 eV, has peaks of 3.7 at 5.8 eV and 4.1 at 8.1 eV.", "The mean index rises by 0.2077 from 656 to 486 nm, for an Abbe number of 6.3, which doesn't count, since the crystal absorbs at or near those wavelengths.", "Sunlight (AM1.5G) offers 42.6 mA/cm² above the band gap of 1.15 eV, of which a film 500 nm thick on a mirror, with no reflection at its front, absorbs 7.1 by direct transitions. With only the radiative loss of a perfect absorber with that gap, a film's efficiency would be 5.3%. With so indirect a gap a real film also absorbs with a phonon's help, as silicon does, and could be far more efficient.", "Spin–orbit coupling, which is left out, narrows the least direct gap by 0.07 eV, and may move the onsets by as much."]}, "run_times": {"this_property": ["HSE06 single point with band energies (11 atoms, 121 k-points, bands at 2 k-points): 49 s on 16 vCPUs (Intel Xeon).", "r²SCAN single point with independent-particle optics (11 atoms, 200 k-points, 98 bands, k·p interpolation between the k-points): 35 s on 4 vCPUs (AMD EPYC).", "r²SCAN single point with independent-particle optics (11 atoms, 200 k-points, 1 k-point for the optics, 15 empty bands): 14 s on 4 vCPUs (AMD EPYC).", "Together these used 16 vCPU-minutes."]}}